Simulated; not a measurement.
{"formula": "BaCo4InO7", "space_group": "P1", "property": "a calculation that gave no result", "of": {"calculation": "a slab", "settings": {"faces": 3, "most_electrons": 3000, "hybrid_electrons": 1200, "states": true, "thickness": 12, "hybrid": true}, "face": "(0 1 0)", "cut": "3 of 3"}, "method": {"name": "a slab, for the crystal as relaxed in r²SCAN+U (U = 2.3 eV on Co)", "program": "dft"}, "notes": ["The remaining notes are on the crystal's structure and ground state.", "In our tests on oxides, the gap in r²SCAN with a U missed measured ones by 0.5 eV on average, and was about as often too wide as too narrow.", "r²SCAN+U can choose the wrong magnetic order, or give one to a crystal that really has none.", "With a U, an order of the d orbitals can distort a crystal far more than it really does."], "caution": "Some of these results are doubtful; see the notes after them.", "structure": {"cell": {"a": 6.215, "b": 6.236, "c": 10.156, "alpha": 90.29, "beta": 90.16, "gamma": 119.88}, "sites": [["Ba", "1a", 0, 0, 0], ["Ba", "1a", 0.3281, 0.6735, 0.5052], ["Co", "1a", 0.0117, 0.498, 0.8145], ["Co", "1a", 0.3216, 0.1593, 0.3152], ["Co", "1a", 0.4831, 0.9994, 0.8149], ["Co", "1a", 0.5051, 0.5236, 0.8196], ["Co", "1a", 0.6574, 0.3375, 0.5647], ["Co", "1a", 0.6698, 0.3347, 0.0654], ["Co", "1a", 0.8175, 0.6835, 0.3151], ["Co", "1a", 0.8534, 0.1817, 0.3157], ["In", "1a", 0.3238, 0.6789, 0.1246], ["In", "1a", 0.9985, 0.9971, 0.6232], ["O", "1a", 0.0056, 0.4437, 0.0039], ["O", "1a", 0.1391, 0.8365, 0.2319], ["O", "1a", 0.154, 0.8232, 0.7419], ["O", "1a", 0.1833, 0.3711, 0.2665], ["O", "1a", 0.1983, 0.3478, 0.7405], ["O", "1a", 0.3219, 0.1103, 0.5026], ["O", "1a", 0.4469, 0.0005, 0.0033], ["O", "1a", 0.541, 0.5504, 0.0022], ["O", "1a", 0.6609, 0.8676, 0.2483], ["O", "1a", 0.664, 0.3473, 0.7592], ["O", "1a", 0.6709, 0.3354, 0.2595], ["O", "1a", 0.6879, 0.8545, 0.7612], ["O", "1a", 0.7731, 0.6719, 0.5034], ["O", "1a", 0.8685, 0.2032, 0.5024]], "relaxed_in": "r²SCAN+U (U = 2.3 eV on Co)", "starting_structure": "a calculated one from the Materials Project"}, "ground_state": {"method": "r²SCAN+U", "program": "dft", "energy_above_hull_meV_per_atom": 17, "magnetic_order": "ferrimagnetic"}, "notes_on_the_results": {"notes": ["Those differ slightly, which adds to the error of any difference between the runs, and can by itself fail a check.", "The slab of (0 1 0) gave no values. A run needed more time or memory than it was given.", "The remaining notes are on the crystal's structure and ground state.", "The crystal's relaxation moved far from the starting structure.", "The crystal's relaxation began in space group P6_3mc with 26 atoms in the primitive cell, and didn't keep that symmetry.", "Its opposed Co moments are equal, as in an antiferromagnet, and it counts as ferrimagnetic only because no symmetry relates their sites."]}, "run_times": {"this_calculation": ["The learned potential PET-OMat, first guess at the structure, which DFT may not use (26 atoms): 16 s on 4 vCPUs (AMD EPYC).", "The learned potential PET-OMat, screening and relaxations of candidate slabs, 4 runs: from 87 s (at most 96 atoms, 1 face) to 8.5 min (at most 96 atoms, 12 faces) on 16 vCPUs, summing to 16 min.", "r²SCAN+U single point, with its SCF unconverged, 9 runs (78 atoms, spin-polarised, cell with vacuum): from 59 min (15 k-points) to 3.2 h (25 k-points) on 16 vCPUs (AMD EPYC), summing to 19 h.", "r²SCAN+U single point, out of memory, 5 runs (78 atoms, spin-polarised, cell with vacuum): from 6 s (15 k-points) to 14 s (25 k-points) on 32 vCPUs (AMD EPYC), summing to 45 s.", "r²SCAN+U single point (78 atoms, 25 k-points, spin-polarised, cell with vacuum): 3.3 h on 16 vCPUs (AMD EPYC).", "r²SCAN+U single point, 11 runs (spin-polarised): from 39 s (52 atoms, 6 k-points, cell with vacuum) to 71 min (78 atoms, 54 k-points, cell with vacuum) on 16 vCPUs (AMD EPYC), summing to 2.1 h.", "r²SCAN+U single point, 2 runs (78 atoms, spin-polarised, cell with vacuum): 22 min (54 k-points) and 56 min (81 k-points) on 32 vCPUs.", "r²SCAN+U relaxation in a fixed cell, 3 runs (spin-polarised): from 2.8 min (26 atoms, 105 k-points, 7 steps) to 12 min (52 atoms, 12 k-points, cell with vacuum, 9 steps) on 16 vCPUs (AMD EPYC), summing to 24 min.", "r²SCAN+U single point with band energies, 3 runs (spin-polarised): from 15 s (26 atoms, 24 k-points, bands at 1 k-point) to 3.9 min (78 atoms, 15 k-points, bands at 17 k-points, cell with vacuum) on 16 vCPUs (AMD EPYC), summing to 4.8 min.", "HSE06 single point with band energies (26 atoms, 24 k-points, bands at 4 k-points, spin-polarised): 2.5 min on 16 vCPUs (AMD EPYC).", "HSE06 single point, with its SCF unconverged (52 atoms, 6 k-points, spin-polarised, cell with vacuum): 12 min on 16 vCPUs (AMD EPYC).", "HSE06 single point, unfinished (52 atoms, 6 k-points, spin-polarised, cell with vacuum): 20 h on 16 vCPUs (AMD EPYC).", "r²SCAN+U relaxation in a fixed cell, with its SCF unconverged (52 atoms, 12 k-points, spin-polarised, cell with vacuum): 22 min on 16 vCPUs (AMD EPYC).", "r²SCAN+U relaxation in a fixed cell (52 atoms, 12 k-points, spin-polarised, cell with vacuum, 8 steps): 88 min on 32 vCPUs (AMD EPYC).", "Together these used 813 vCPU-hours."]}}